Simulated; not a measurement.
{"material": "P4/mmm PdHg(111) on Fm-3m PtSn₂(110)", "family": "joints between two conductors", "design": {"substrate": "PtSn2", "film": "PdHg", "fit": 1}, "method": "One abrupt interface between two stoichiometric slabs in vacuum, at 0 K, with the film strained to the substrate. Indices are on the axes of each space group's standard setting. Each crystal was relaxed beforehand in r²SCAN+rVV10 in VASP. The learned potential PET-MAD ranked its faces and endings, and with D3 chose the arrangement, and but for magnetic metals and some other magnets set the film's thinning and inner displacements and each slab's far face, which DFT holds as they are. r²SCAN+rVV10 in our DFT code (PAW, 480 eV, dipole correction) relaxed up to 6 Å on each side of the interface, and the same atoms of each slab alone, for up to three pairs of endings. The values are those of the pair with the highest work of separation less the cost of its two cuts, which is the potential's less what the bare slabs gain in DFT.", "check_against_measurements": {"summary": "The works were compared with published values for 30 pairs. The 6 pairs of solid elements, whose values rest on estimated surface energies, were 0.27 J/m² off (root mean square), but the 24 of a metal on a carbide, nitride or boride, mostly measured as liquid drops and then raised by 28% (the median by which the solid metals' calculated surface energies exceed their liquids' measured surface tensions), were 1.3 J/m² too high on average, and their differences hardly beat predicting none (1.15 against 1.26 J/m²). The work functions of 41 faces, nearly all of elements, were 0.31 eV off, and 0.11 eV too low on average. Works between other compounds, and the distance, are unchecked. About a fifth of the library was added after this comparison: most of its magnets, ordered alloys and semimetals, every crystal of over 24 atoms, and those with Pr, Nd or a noble gas.", "properties": {"work of separation": {"bar": "missed, with an error in a change of 1.18 J/m², against a bar of 0.45 and 1.44 for predicting no change", "least_change_taken_as_resolved": "1.45 J/m²"}, "contact potential": {"bar": "missed, with an error in a change of 0.41 eV, against a bar of 0.30 and 0.82 for predicting no change", "least_change_taken_as_resolved": "0.45 eV"}}}, "warnings": ["Nothing tests how far the two crystals would react in time, or whether this interface could be grown. Other faces, endings or oxygen contents can give very different values."], "substrate": {"formula": "PtSn2", "space_group": "Fm-3m", "lattice_lengths_A": [6.455, 6.455, 6.455], "face": "(110)", "cells_in_the_ending": 1, "outer_planes_before_relaxing": "PtSn₂, PtSn₂ at 2.3 Å", "on_the_relaxed_bare_face": "each element's outermost atom lies at a depth of 0.0 Å for Sn and 0.4 Å for Pt", "bare_work_function_eV": 4.51}, "film": {"formula": "PdHg", "space_group": "P4/mmm", "lattice_lengths_A": [3.03, 3.03, 3.791], "face": "(111)", "cells_in_the_ending": 1, "outer_planes_before_relaxing": "Pd, Hg at 0.9 Å, Pd at 1.9 Å, Hg at 2.8 Å", "on_the_relaxed_bare_face": "each element's outermost atom lies at a depth of 0.0 Å for Pd and 0.4 Å for Hg", "note": "The lattice lengths are the unstrained crystal's, and the bare levels the strained film's.", "bare_work_function_eV": 4.58}, "fit": "3 cells of PdHg(111) on 2 of PtSn₂(110), with [1-21] along [1-1-2], in 58.9 Å² and 78 atoms; the film is strained by +4.8% and +0.4% in the plane and −2.1% along its normal", "values": {"work_of_separation_J_per_m2": 1.89, "shortest_distance_across_A": 2.57, "contact_potential_eV": 0.07}, "standard_errors": {}, "definitions": {"work_of_separation_J_per_m2": "The energy to part the interface into two relaxed slabs, with the film still strained.", "shortest_distance_across_A": "The shortest distance between an atom of the substrate and one of the film.", "contact_potential_eV": "The film's work function less the substrate's, on the bare faces that join."}, "search": ["the learned potential PET-MAD, with D3's dispersion, relaxed 32 placings of 2 pairs of endings, and has a work of separation of 1.99 J/m² for this one", "PtSn₂ ends, before relaxing and in one cell of its face, in PtSn₂, PtSn₂ at 2.3 Å", "PdHg ends, before relaxing and in one cell of its face, in Pd, Hg at 0.9 Å, Pd at 1.9 Å, Hg at 2.8 Å", "PdHg's (111) is (201) on the fcc-like axes that are often used for it"], "other_endings": ["in the same DFT with PdHg ending in Hg, Pd at 0.9 Å, Hg at 1.9 Å, Pd at 2.8 Å, which ranks 0.48 J/m² behind: contact potential −0.11 eV and work of separation 1.41 J/m², with a bare work function of 4.40 eV for PdHg and Pd–Sn nearest across (its joined cell's furthest atom, of Pd, moved 0.79 Å)"], "bonding": "shortest distance across 2.57 Å (Pd–Sn, the film's atom first); contacts within 1.17 times their covalent radii and 0.7 Å of both atoms' shortest: Pd–Sn 10.2 per nm² at 2.57–2.77 Å, Pd–Pt 3.4 per nm² at 2.75–2.79 Å, Hg–Pt 3.4 per nm² at 2.98–3.12 Å, Hg–Sn 1.7 per nm² at 3.11 Å", "structure": {"cell_A": [[4.564, 6.455, 0.0], [-4.564, 6.455, 0.0], [0.0, 0.0, 38.4]], "symbols": "Pt Sn Sn Pt Sn Sn Pt Sn Sn Pt Sn Sn Pt Sn Sn Pt Sn Sn Pt Sn Sn Pt Sn Sn Pt Sn Sn Pt Sn Sn Pt Sn Sn Pt Sn Sn Hg Pd Hg Pd Hg Pd Hg Pd Hg Pd Hg Pd Hg Pd Hg Pd Hg Pd Hg Pd Hg Pd Hg Pd Hg Pd Hg Pd Hg Pd Hg Pd Hg Pd Hg Pd Hg Pd Hg Pd Hg Pd", "substrate_atoms": 36, "positions_from_the_learned_potential_A": [[2.28, 3.23, 6.83], [-0.0, 4.87, 6.57], [-0.0, 1.59, 6.56], [-0.0, 0.0, 9.0], [-2.28, 8.05, 8.92], [2.28, 4.87, 8.92], [-2.28, 9.68, 11.22], [-0.0, 4.84, 11.22], [0.0, 1.61, 11.22], [0.0, 0.0, 13.5], [-2.28, 8.07, 13.5], [2.28, 4.84, 13.5], [2.27, 3.31, 15.73], [-0.12, 4.89, 15.87], [0.02, 1.65, 15.74], [4.5, 6.52, 17.89], [-2.28, 8.34, 18.09], [2.27, 5.0, 17.95], [2.28, 9.69, 6.83], [-0.0, 11.32, 6.57], [-0.0, 8.04, 6.56], [-0.0, 6.46, 9.0], [2.28, 8.05, 8.92], [-2.28, 4.87, 8.92], [2.28, 9.68, 11.22], [-0.0, 11.3, 11.22], [-0.0, 8.07, 11.22], [0.0, 6.45, 13.5], [2.28, 8.07, 13.5], [-2.28, 4.84, 13.5], [2.3, 9.64, 15.7], [0.11, 11.3, 15.83], [-0.01, 8.12, 15.75], [-0.07, 6.62, 17.97], [2.28, 8.19, 18.07], [-2.31, 5.19, 18.77], [1.75, 5.2, 31.84], [3.08, 7.35, 30.68], [0.29, 11.65, 30.04], [1.97, 5.2, 29.0], [3.78, 7.35, 28.07], [-3.63, 5.2, 27.21], [2.66, 5.2, 26.3], [-0.18, 0.89, 25.38], [1.55, 7.37, 24.47], [3.28, 5.2, 23.54], [0.43, 0.85, 22.75], [2.19, 7.33, 21.76], [-0.78, 11.68, 20.66], [1.25, 9.53, 20.04], [-2.82, 7.35, 31.84], [-1.49, 9.5, 30.68], [0.29, 7.35, 30.04], [-2.59, 7.35, 29.0], [-0.78, 9.5, 28.07], [0.93, 7.35, 27.21], [-1.91, 7.35, 26.3], [-0.18, 9.5, 25.38], [1.58, 3.04, 24.46], [-1.27, 7.36, 23.53], [0.43, 9.56, 22.66], [-2.33, 9.54, 21.72], [-0.59, 7.45, 20.74], [0.92, 5.13, 20.14], [1.75, 9.5, 31.84], [-1.49, 5.2, 30.68], [0.29, 3.05, 30.04], [1.97, 9.5, 29.0], [-0.78, 5.2, 28.07], [0.93, 3.05, 27.21], [-1.91, 3.05, 26.3], [-0.18, 5.2, 25.38], [-2.97, 5.19, 24.45], [-1.29, 3.04, 23.56], [0.44, 5.19, 22.75], [-2.23, 5.2, 21.66], [-0.63, 2.93, 20.75], [-3.41, 7.35, 20.2]], "relaxed_positions_A": [[2.28, 3.23, 6.83], [-0.0, 4.87, 6.57], [-0.0, 1.59, 6.56], [-0.0, 0.0, 9.0], [-2.28, 8.05, 8.92], [2.28, 4.87, 8.92], [-2.28, 9.68, 11.22], [0.0, 4.84, 11.22], [0.0, 1.61, 11.22], [0.0, 0.0, 13.5], [-2.28, 8.07, 13.5], [2.28, 4.84, 13.5], [2.28, 3.31, 15.74], [-0.1, 4.87, 15.86], [0.02, 1.65, 15.77], [4.54, 6.49, 17.93], [-2.25, 8.29, 18.07], [2.3, 4.97, 17.96], [2.28, 9.69, 6.83], [-0.0, 11.32, 6.57], [-0.0, 8.04, 6.56], [-0.0, 6.46, 9.0], [2.28, 8.05, 8.92], [-2.28, 4.87, 8.92], [2.28, 9.68, 11.22], [0.0, 11.3, 11.22], [0.0, 8.07, 11.22], [0.0, 6.45, 13.5], [2.28, 8.07, 13.5], [-2.28, 4.84, 13.5], [2.31, 9.64, 15.71], [0.11, 11.3, 15.83], [0.0, 8.12, 15.76], [-0.04, 6.59, 17.96], [2.3, 8.16, 18.08], [-2.25, 5.2, 18.94], [1.68, 5.2, 31.81], [3.0, 7.35, 30.65], [0.21, 11.65, 30.01], [1.9, 5.2, 28.96], [3.71, 7.35, 28.03], [-3.7, 5.2, 27.17], [2.58, 5.2, 26.26], [-0.25, 0.89, 25.35], [1.47, 7.36, 24.45], [3.21, 5.21, 23.52], [0.36, 0.87, 22.73], [2.17, 7.32, 21.75], [-0.77, 11.69, 20.68], [1.26, 9.51, 20.05], [-2.89, 7.35, 31.81], [-1.56, 9.5, 30.65], [0.21, 7.35, 30.01], [-2.66, 7.35, 28.96], [-0.86, 9.5, 28.03], [0.86, 7.35, 27.17], [-1.98, 7.35, 26.26], [-0.25, 9.5, 25.35], [1.49, 3.03, 24.45], [-1.35, 7.35, 23.5], [0.37, 9.56, 22.66], [-2.35, 9.55, 21.74], [-0.57, 7.47, 20.76], [0.93, 5.12, 20.13], [1.68, 9.5, 31.81], [-1.56, 5.2, 30.65], [0.21, 3.05, 30.01], [1.9, 9.5, 28.96], [-0.86, 5.2, 28.03], [0.86, 3.05, 27.17], [-1.98, 3.05, 26.26], [-0.25, 5.2, 25.35], [-3.07, 5.2, 24.45], [-1.38, 3.04, 23.53], [0.38, 5.18, 22.73], [-2.26, 5.19, 21.71], [-0.63, 2.91, 20.76], [-3.35, 7.38, 20.22]], "largest_force_eV_per_A": 0.02}, "run_times": ["structure search with the learned potential PET-MAD and D3 (78 atoms): 147 s on 16 vCPUs (AMD EPYC).", "r²SCAN+rVV10 relaxation of a slab in our DFT code, 5 runs (36 to 78 atoms): 39 to 128 s each on 16 vCPUs (AMD EPYC).", "r²SCAN+rVV10 single point of a slab in our DFT code, 5 runs (36 to 78 atoms): 38 to 244 s each on 16 vCPUs (AMD EPYC, Intel Xeon)."]}